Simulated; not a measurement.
{"formula": "Ca2SnO4", "space_group": "Cmce", "property": "spin–orbit splittings at the band edges", "method": {"name": "r²SCAN with spin–orbit coupling", "program": "dft", "known_error": "In our tests on 11 semiconductors with no atom heavier than tellurium, r²SCAN's split-off energies were typically 5% under the measured ones (in Carrier and Wei, arXiv:cond-mat/0403409), while its gaps are usually too narrow, and its spin splittings have had only one test against measurement (Sakano et al., arXiv:1205.3005)."}, "notes": ["The bands, and so the gap, were made self-consistent with spin–orbit coupling, with no atom moved.", "The crystal has an inversion, which with time reversal keeps every level twofold, so no band's spins are split.", "Coordinates of k are in the reciprocal axes of the conventional cell.", "The remaining notes are on the crystal's structure and ground state.", "The gap in r²SCAN is typically 20 to 30% too narrow, by our tests."], "values": {"r²SCAN_gap_without_the_coupling_eV": 3.85, "r²SCAN_gap_with_the_coupling_eV": 3.85, "valence_top_at": "zone-boundary point k = (0, 1, 0)", "conduction_bottom_at": "Γ", "valence_spin_splitting_meV": 0, "valence_spin_splitting_coefficient_α_eV_Å": 0, "conduction_spin_splitting_meV": 0, "conduction_spin_splitting_coefficient_α_eV_Å": 0}, "measured": ["Measured on Ca2SnO4 (Pbam): band gap 5.05 eV."], "structure": {"cell": {"a": 5.608, "b": 11.781, "c": 5.741}, "sites": [["Ca", "8f", 0, 0.1518, 0.4886], ["Sn", "4a", 0, 0, 0], ["O", "8e", 0.25, 0.4616, 0.25], ["O", "8f", 0, 0.1674, 0.0916]], "relaxed_in": "r²SCAN", "starting_structure": "a guess, made by putting other elements into another crystal's structure, and relaxing or resizing it with learned potentials"}, "ground_state": {"method": "r²SCAN", "program": "dft", "energy_above_hull_meV_per_atom": 79, "magnetic_order": "none"}, "notes_on_the_results": {"notes": ["Without the coupling, neither edge is a threefold level that lies clear of the other bands, so no split-off energy is given.", "The remaining notes are on the crystal's structure and ground state.", "The crystal lies 79 meV per atom above another structure of this formula, a measured one (COD 1529022) in space group Pbam."]}, "run_times": {"this_property": ["r²SCAN+SOC single point with band energies (14 atoms, 48 k-points, with a search for the band edges over many further k-points): 14 s on 16 vCPUs (AMD EPYC)."]}}